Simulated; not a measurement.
{"formula": "Pd2Au6Sn", "space_group": "P4_2/mnm", "property": "Mössbauer parameters", "of": {"nucleus": "197Au"}, "method": {"name": "r²SCAN", "program": "dft", "known_error": "Those of linear gold(I) were 11 to 38% too small, and those of square-planar gold(III) up to 1.9 mm/s off, most of all where the measured one is near zero."}, "notes": ["Spin–orbit coupling is left out, which can move the gradients at and beside Au and Sn. In our tests it moved some heavy elements' by next to nothing, and Bi's in Bi₂Se₃ by over half."], "structure": {"cell": {"a": 8.672, "c": 4.153}, "sites": [["Pd", "4f", 0.3605, 0.3605, 0], ["Au", "4g", 0.3093, 0.6907, 0], ["Au", "8i", 0.0168, 0.3336, 0], ["Sn", "2a", 0, 0, 0]], "relaxed_in": "r²SCAN", "starting_structure": "a calculated one from the Alexandria database"}, "values": {"sites": {"Au1": {"isomer_shift_mm_per_s": null, "quadrupole_splitting_mm_per_s": -0.59, "Vzz_1e21_V_per_m2": -5.53, "asymmetry": 0.29, "Vzz_axis": "at right angles to c"}, "Au2": {"isomer_shift_mm_per_s": null, "quadrupole_splitting_mm_per_s": 0.84, "Vzz_1e21_V_per_m2": 7.88, "asymmetry": 0.07, "Vzz_axis": "at right angles to c (along its bonds to Au and Sn)"}}}, "ground_state": {"method": "r²SCAN", "program": "dft", "energy_above_hull_meV_per_atom": 32, "magnetic_order": "none"}, "notes_on_the_results": {"notes": ["The parameters are for atoms at rest. Velocities are for the γ ray of 77.3 keV. The splitting has the sign of eQVzz, for the ground level's tabulated quadrupole moment Q of +547 mb (Stone, IAEA, INDC(NDS)-0833, 2021). A site's number counts its element's sites in the structure's order.", "At Au1 the isomer shift comes out as −0.27 mm/s.", "At Au2 the isomer shift comes out as −0.17 mm/s.", "By Löwdin's projections in the DFT code, Au1's d orbitals hold 9.75 electrons, and dxy + dx²−y² − (dxz + dyz)/2 − dz² is 0.00, with z along the axis of Vzz; Au2's d orbitals hold 9.75 electrons, and dxy + dx²−y² − (dxz + dyz)/2 − dz² is +0.03, with z along the axis of Vzz. These counts move charge from anions to cations, so they compare only between sites with like neighbours, and to about 0.03 electron. A positive imbalance makes Vzz more positive, but uneven p orbitals, which aren't counted, often outweigh it.", "The isomer shift is against a source in Pt, from the density at the nucleus by a straight line that is fitted to the measured shifts of 12 sites. It misses those by nearly a fifth of their range, so the shift isn't given as a value."]}, "run_times": {"this_property": ["r²SCAN single point with electric field gradients (18 atoms, 648 k-points): 2.6 min on 4 vCPUs (Intel Xeon).", "r²SCAN single point with electric field gradients on a coarser k-mesh as a check (18 atoms, 256 k-points): 1.7 min on 4 vCPUs (Intel Xeon).", "r²SCAN single point (18 atoms, 256 k-points): 96 s on 4 vCPUs (Intel Xeon).", "Together these used 24 vCPU-minutes."]}}